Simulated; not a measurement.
{"formula": "BaGdAgSe3", "space_group": "Cmcm", "property": "refractive index and optical absorption", "method": {"name": "r²SCAN+rVV10 by independent particles, moved to HSE06's gap, without excitons, local fields, phonons or spin–orbit coupling", "program": "dft", "known_error": "We have no test on magnets, and in our tests on 54 other crystals with direct gaps over 1.2 eV, it missed the refractive index measured below the gap by 3% on average."}, "notes": ["In a magnet one shift for all transitions is crude, and those within an ion's own shell, which colour many such crystals, are missing. r²SCAN+rVV10 misplaces the f levels of Gd, so the transitions from or to them are unreliable.", "The onsets share the error of HSE06's gap. In our tests on 80 compounds of Cu or Ag, HSE06 missed the measured gap by 0.35 eV on average, and was usually too narrow.", "The remaining notes are on the crystal's structure and ground state.", "The gap in r²SCAN+rVV10 is typically 20 to 30% too narrow, by our tests.", "r²SCAN+rVV10 can choose the wrong magnetic order, or give one to a crystal that really has none."], "structure": {"cell": {"a": 4.273, "b": 14.118, "c": 10.734}, "sites": [["Ag", "4c", 0, 0.4691, 0.25], ["Ba", "4c", 0, 0.7501, 0.25], ["Gd", "4a", 0, 0, 0], ["Se", "4c", 0, 0.0793, 0.25], ["Se", "8f", 0, 0.3623, 0.0514]], "relaxed_in": "r²SCAN+rVV10", "starting_structure": "a calculated one, made by putting other elements into a structure from the Materials Project or the Crystallography Open Database and relaxing it with the learned potential PET-OMat"}, "values": {"refractive_index_at_long_wavelengths": 2.58, "electronic_permittivity": 6.67, "refractive_index_at_589_nm": 2.8, "refractive_index_at_589_nm_by_polarisation": {"along a": 2.84, "along b": 2.75, "along c": 2.81}, "birefringence_at_long_wavelengths": 0.06, "birefringence_at_589_nm": 0.089, "abbe_number": null, "onset_of_direct_absorption_at_1_per_μm_eV": 2.52, "onset_above_band_gap_eV": 0.44, "onset_of_direct_absorption_at_10_per_μm_eV": 3.21, "direct_absorption_at_589_nm_per_μm": 0, "efficiency_of_an_ideal_solar_cell_0.5_μm_thick_by_direct_absorption_percent": 9.1}, "ground_state": {"method": "r²SCAN+rVV10", "program": "dft", "energy_above_hull_meV_per_atom": 0, "magnetic_order": "antiferromagnetic"}, "notes_on_the_results": {"notes": ["Every transition is moved up by 0.43 eV, which makes the least direct gap 2.38 eV, as in HSE06. The band gap in HSE06 is 2.08 eV, and without phonons nothing is absorbed between the two.", "The transition across r²SCAN+rVV10's least direct gap is weak: its Kane energy 2|p|²/m is 0.07 eV, as a mean over polarisations (0.00 along a, 0.00 along b and 0.22 along c). The first transition at that point whose mean Kane energy is 1 eV or more lies 1.13 eV higher.", "Some polarisation reaches 1 per μm at 2.45 eV, and at 2.89 eV all of them do, a spread of 0.44 eV. By axis, it is first reached at 2.45 eV along a, 2.73 eV along b and 2.89 eV along c.", "Up to 9 eV, the mean ε₂, smoothed by 0.1 eV, has a peak of 9.8 at 4.9 eV.", "The mean index rises by 0.2198 from 656 to 486 nm, for an Abbe number of 8.2, which doesn't count, since the crystal absorbs at or near those wavelengths.", "Sunlight (AM1.5G) offers 12.9 mA/cm² above the band gap of 2.08 eV, of which a film 500 nm thick on a mirror, with no reflection at its front, absorbs 5.7 by direct transitions. With only the radiative loss of a perfect absorber with that gap, a film's efficiency would be 9.1%."]}, "run_times": {"this_property": ["HSE06 single point with band energies (24 atoms, 12 k-points, bands at 5 k-points, spin-polarised): 85 s on 32 vCPUs (Intel Xeon).", "PBEsol+U single point (24 atoms, 4 k-points, spin-polarised): 33 s on 4 vCPUs (Intel Xeon).", "HSE06 single point (24 atoms, 12 k-points, spin-polarised): 56 s on 32 vCPUs (AMD EPYC).", "r²SCAN+rVV10 single point with independent-particle optics (24 atoms, 72 k-points, 374 bands, k·p interpolation between the k-points, spin-polarised): 4.6 min on 16 vCPUs (AMD EPYC).", "r²SCAN+rVV10 single point with independent-particle optics (24 atoms, 72 k-points, 1 k-point for the optics, 111 empty bands, spin-polarised): 2.5 min on 16 vCPUs (Intel Xeon).", "Together these used 3.2 vCPU-hours."]}}